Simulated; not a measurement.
{"formula": "CrO(PO4)", "space_group": "Pnma", "property": "magnetic ground state among collinear orders", "method": {"name": "r²SCAN+U (U = 1 eV on Cr)", "program": "dft", "known_error": "On oxides and halides with a U in our tests, it told rightly whether a magnet has a net moment or is an antiferromagnet in 158 of 184, missed measured ordered moments by 0.3 μB on average, and gave an order to 10 of 11 that really have none. Its competing phases and elements may have used one too. Put on one zero, their energies agreed within 0.13 meV per atom in nine of ten, but about one magnetic run in fifty ended in another state."}, "notes": ["The moments are spins alone, and a site's is that within a sphere whose radius is about 0.4 of its atom's shortest bond.", "A label such as O3 counts that element's sites, in the structure's order.", "In our tests on oxides, the gap in r²SCAN with a U missed measured ones by 0.5 eV on average, and was about as often too wide as too narrow."], "caution": "Some of these results are doubtful; see the notes after them.", "structure": {"cell": {"a": 7.92, "b": 6.003, "c": 7.062}, "sites": [["Cr", "4c", 0.1891, 0.25, 0.2089], ["P", "4c", 0.3804, 0.25, 0.6081], ["O", "4c", 0.0514, 0.25, 0.9927], ["O", "4c", 0.2329, 0.25, 0.4685], ["O", "4c", 0.3688, 0.25, 0.1273], ["O", "8d", 0.1325, 0.5485, 0.2422]], "relaxed_in": "r²SCAN+U (U = 1 eV on Cr)", "starting_structure": "a calculated one from the Alexandria database"}, "values": {"magnetic_order": "antiferromagnetic", "kind_of_order_is_decided_in_this_method": true, "net_moment_μB_per_formula_unit": 0.0, "site_moments_μB": {"Cr": [0.83, -0.83], "O3": [0.19, -0.19]}, "list_of_orders": [{"order": "the ground state's order (spins opposed in all of the Cr–Cr pairs at 4.00 Å, none at 4.73 Å, none at 7.06 Å and all at 7.08 Å)", "energy_meV_per_magnetic_atom": -5.6}, {"order": "spins opposed in half of the Cr–Cr pairs at 4.00 Å, half at 4.73 Å, all at 7.06 Å and all at 7.08 Å", "energy_meV_per_magnetic_atom": -4.7}, {"order": "spins opposed in none of the Cr–Cr pairs at 4.00 Å, all at 4.73 Å, none at 7.06 Å and all at 7.08 Å", "energy_meV_per_magnetic_atom": -3.9}, {"order": "spins opposed in none of the Cr–Cr pairs at 4.00 Å, half at 4.73 Å, none at 7.06 Å and half at 7.08 Å", "energy_meV_per_magnetic_atom": -2.3}, {"order": "parallel spins", "energy_meV_per_magnetic_atom": 0}]}, "ground_state": {"method": "r²SCAN+U", "program": "dft", "energy_above_hull_meV_per_atom": 32}, "notes_on_the_results": {"notes": ["By their coarse meshes of k-points, the list's energies can be several meV off.", "Another structure of this formula, one from the Materials Project in space group P4/n, lies 6 meV per atom below the crystal.", "Spins are opposed in all of the Cr–Cr pairs at 4.00 Å and in none at 4.73 Å. The spins form alternating (111) layers, 1.6 to 2.3 Å apart.", "This is the lowest state found from 14 collinear starts. The list's distances and energies, per Cr, are from rougher runs with fewer k-points, on the structure relaxed from parallel spins. With the full k-points, and relaxed only where that promised a gain, this state lies 5.6 meV per Cr below parallel spins. Relaxing this order promised next to no gain, so its structure is the one to which the parallel start relaxed. The list leaves out further states, from −2.3 up.", "The electrons with a U may settle in several states, and this is the lowest that a search found in this cell."]}}